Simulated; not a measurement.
{"formula": "TlZnPuS3", "space_group": "Cmcm", "property": "refractive index and optical absorption", "method": {"name": "r²SCAN+rVV10 by independent particles, moved to HSE06's gap, without excitons, local fields, phonons or spin–orbit coupling", "program": "dft", "known_error": "We have no test on magnets, and in our tests on 54 other crystals with direct gaps over 1.2 eV, it missed the refractive index measured below the gap by 3% on average."}, "notes": ["Spin–orbit coupling, which is left out, splits a partly filled f shell, and may change the gap and this spectrum markedly.", "The onsets share the error of HSE06's gap. We have no test on such magnets, and in our tests on four magnetic dioxides of actinides HSE06 missed the measured gap by 0.3 eV on average.", "Coordinates of k are in the reciprocal axes of the conventional cell.", "The remaining notes are on the crystal's structure and ground state.", "A partly filled 5f shell has several states in r²SCAN, and a calculation can end in one that is up to 0.1 eV per atom above the lowest, with another gap and another ranking of the magnetic orders.", "r²SCAN puts the filled 5f levels of plutonium too high and the empty ones too low, so the real gap may be much wider than r²SCAN's.", "With spin–orbit coupling a gap in r²SCAN+rVV10 is usually too narrow, so it needn't be nearer the real one than the gap without.", "r²SCAN+rVV10 can choose the wrong magnetic order, or give one to a crystal that really has none."], "caution": "Some of these results are doubtful; see the notes after them.", "structure": {"cell": {"a": 4.02, "b": 13.795, "c": 10.822}, "sites": [["Tl", "4c", 0, 0.2539, 0.25], ["Zn", "4c", 0, 0.5405, 0.25], ["Pu", "4a", 0, 0, 0], ["S", "4c", 0, 0.9411, 0.25], ["S", "8f", 0, 0.3714, 0.5698]], "relaxed_in": "r²SCAN+rVV10", "starting_structure": "a calculated one from the Alexandria database"}, "values": {"refractive_index_at_long_wavelengths": 2.38, "electronic_permittivity": 5.65, "refractive_index_at_589_nm": 2.5, "refractive_index_at_589_nm_by_polarisation": {"along a": 2.62, "along b": 2.39, "along c": 2.48}, "birefringence_at_long_wavelengths": 0.164, "birefringence_at_589_nm": 0.233, "abbe_number": null, "onset_of_direct_absorption_at_1_per_μm_eV": 2.88, "onset_above_band_gap_eV": 0.67, "onset_of_direct_absorption_at_10_per_μm_eV": 3.07, "direct_absorption_at_589_nm_per_μm": 0, "efficiency_of_an_ideal_solar_cell_0.5_μm_thick_by_direct_absorption_percent": 6.8}, "ground_state": {"method": "r²SCAN+rVV10", "program": "dft", "energy_above_hull_meV_per_atom": 53, "magnetic_order": "ferromagnetic", "kind_of_order_is_decided_in_this_method": false}, "notes_on_the_results": {"notes": ["Every transition is moved up by 1.88 eV, which makes the least direct gap 2.52 eV, as in HSE06. The band gap in HSE06 is 2.21 eV, and without phonons nothing is absorbed between the two.", "The transition across r²SCAN+rVV10's least direct gap, at the zone-boundary point k = (0.5, 0.5, 0), is forbidden or nearly so: its Kane energy 2|p|²/m is under 0.01 eV. No transition at that point up to 3.0 eV higher has a mean Kane energy of 1 eV.", "Direct absorption that is under 1 per μm, but can still matter in a thick piece, begins at the least direct gap of 2.52 eV.", "Some polarisation reaches 1 per μm at 2.57 eV, and at 2.92 eV all of them do, a spread of 0.35 eV. By axis, it is first reached at 2.89 eV along a, 2.92 eV along b and 2.57 eV along c. In between, the strongest absorption falls back to 1.0 per μm, at 2.70 eV.", "Up to 10 eV, the mean ε₂, smoothed by 0.1 eV, has peaks of 2.4 at 3.2 eV and 13 at 7.1 eV.", "The mean index rises by 0.1351 from 656 to 486 nm, for an Abbe number of 11.1, which doesn't count, since the crystal absorbs at or near those wavelengths.", "Sunlight (AM1.5G) offers 10.4 mA/cm² above the band gap of 2.21 eV, of which a film 500 nm thick on a mirror, with no reflection at its front, absorbs 3.9 by direct transitions. With only the radiative loss of a perfect absorber with that gap, a film's efficiency would be 6.8%. With so indirect a gap a real film also absorbs with a phonon's help, as silicon does, and could be far more efficient. That is as uncertain as the absorption near the edge.", "The shift exceeds the gap that it corrects, so the strength of the absorption near the edge is uncertain. Where that absorption is strong, the index is uncertain too, even at long wavelengths. In a magnet one shift for all transitions is crude, and those within an ion's own shell, which colour many such crystals, are missing. With Tl and Pu, spin–orbit coupling could lower the edge by anything from almost nothing to about 1.2 eV, and no value from this spectrum is corrected for that. If p, d or f levels of Tl and Pu form a band edge, spin–orbit coupling mixes them, which can brighten a weak or forbidden transition, though not one that parity forbids, and can shrink the spread between polarisations. r²SCAN+rVV10 misplaces the f levels of Pu, so the transitions from or to them are unreliable.", "The remaining notes are on the crystal's structure and ground state.", "The ground state's moments on plutonium are the spins alone, without the orbital moments that spin–orbit coupling brings. The real moments on plutonium, and their order, may be quite different, or they may vanish.", "The magnetic order is undecided, since the lowest states are too close to rank with confidence."]}, "run_times": {"this_property": ["HSE06 single point with band energies, 2 runs (12 atoms, 24 k-points, bands at 5 k-points, spin-polarised): 4.6 to 4.8 min each on 16 vCPUs (Intel Xeon).", "PBEsol+U single point, 2 runs (12 atoms, 12 k-points, spin-polarised): 11 to 18 s each on 4 vCPUs (Intel Xeon).", "PBEsol+U search for the lowest filling of the orbitals (12 atoms, 12 k-points, spin-polarised, light settings): 55 s on 4 vCPUs (Intel Xeon).", "r²SCAN+rVV10 single point with independent-particle optics, 2 runs (12 atoms, 160 k-points, spin-polarised): 65 s (1 k-point for the optics, 43 empty bands) and 9.8 min (79 empty bands, k·p interpolation between the k-points) on 16 vCPUs (Intel Xeon).", "Together these used 5.5 vCPU-hours."]}}